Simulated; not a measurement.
{"film": "Mo5Si3", "face": "Mo₅Si₃(110)", "precursor": "Mo(C6H6)2", "co_reactants": ["SiH4", "H2"], "abbreviations": {"C6H6": "benzene, C6H6"}, "about": "A calculated cycle of thermal atomic layer deposition (ALD), in growth on one face of the film itself, so it says nothing of nucleation on another material. Its values are calculated, and use a measurement only where they say so. The precursor and the process may never have been tried, and volatility wasn't calculated. * marks an adsorbed species, (g) a gas and (s) a solid. Formulas show which atoms are joined, and no multiple bonds.", "caveat": "In rev-vdW-DF2's tests of this slab with Cl, CO and an adatom, a finer k-mesh than the energies' moved an energy of adsorption by up to 0.01 eV (0.7%), a wider cell (where the site was the same) by 0.010 eV (0.5%), and more held layers by 0.11 eV (5.8%), where the percentages are of those energies' mean size.", "series": ["Thermal ALD on Mo₅Si₃(110) with SiH4 and then H2, in which the metal's precursor changes", "Thermal ALD on Mo₅Si₃(110) from Mo(C6H6)2, in which the co-reactant changes", "Thermal ALD from Mo(C6H6)2 and SiH4 and then H2, in which the film or its face changes"], "conditions": "Mo(C6H6)2 at 10 Pa for 2 s, then SiH4 at 100 Pa for 10 s, then H2 at 100 Pa for 10 s, each followed by 5 s in vacuum.", "method": {"slab": "The slab was cut from the crystal at rev-vdW-DF2's lattice (a = 9.661, c = 4.905 Å), and is 6.8 Å thick, with its lowest 39% of atoms held and Si outermost. In rev-vdW-DF2 it had the lowest surface energy of 18 endings of 3 low-index faces that aren't polar, each in its smallest cell, at chemical potentials midway between those of the film's equilibria with its two neighbouring solids.", "dft": "Plane-wave PAW DFT in our DFT code. Each adsorbed fragment and each step was calculated alone on a slab about 11 to 14 Å wide. Learned potentials proposed poses and paths, and rev-vdW-DF2 gave the structures and the adsorbates' harmonic vibrations. r²SCAN+rVV10, optB88-vdW and RPBE are single points on those. optB88-vdW is close kin to rev-vdW-DF2, so their agreement shows little. RPBE has no dispersion, and can leave a molecule unbound on those structures, which acts as a false barrier to its landing, so its kinetics means little for bulky precursors.", "network": "The steps were listed by rule: the loss of each ligand, the scissions of small fragments, chosen transfers of H and of ligands, and the ways to volatile products. A step outside that list may be faster. A metal complex or silane that any of our cycles doses is taken only in the pose in which it lands, even where a step makes it on the face. Some have a form that is lower by 0.2 to about 2 eV, so such a step can be far too slow. A larger ligand breaks down only by the one or two routes that a rough search with the learned potential PET-MAD found easiest, and takes H in one order. That choice matters: for one Ru precursor, adding other cycles' carbon fragments cut the growth 7 to 600 times, and the precursor's own deposition thousands of times.", "rates": "Harmonic transition-state theory, on the adsorbates' own modes less a saddle's lowest, with those under 50 cm⁻¹ raised to that, and ideal gases with their full entropy. There's no tunnelling, and equivalent paths count once. Diffusion and a molecule's landing in its adsorbed state are assumed to have no barrier. An atom joins or leaves a solid, with no barrier, as a bare adatom. On a flat face a lone one usually lies well above the solid, so the last ligand may leave more easily at a real step or island. A metal atom can also do so with one of the face's O, as at a kink, and in a further run with one halogen. Either can give etching, which may or may not be real. Where DFT's layers of a compound film's own elements, or of Al or Zn, gather into islands, atoms also pass straight between those and the solids, which can speed etching as well as growth, though a step's values are a lone adatom's. Other atoms first have to leave theirs.", "simulation": "Our own mean-field rate equations, with 15 sites a nm² and nothing fitted to measurements, ran from the clean face for up to 100 cycles. Residues can go on building up for thousands, so even a growth that isn't marked as still changing may later fall, or stop. By-products never return, one with a metal, Si or B but no C or H leaves no faster than its vapour pressure in that functional allows (where it isn't also a reactant, and the calculated solids and 100 Pa of O2 can make it up; RPBE's is often many powers of ten above the others', and can give false etching), and the face keeps its structure. In a cycle, residues stay on top and block the face, and a solid that their chemical potentials favour is only noted. The precursor was also run by itself, on the steps that all its cycles on this face share, and once more with its metal's carbides, nitrides, oxides and phosphides free to grow and one atomic layer of the film within reach. Any carbon of its own can also become graphite, with no barrier, in a third such run, and in no other. In those three its own O, and its N except on a nitride, are crowded as its other fragments are. No other solid has a surface of its own, so the model can miss the growth of an oxide that ends a real window. The cycles ended sooner only where they repeated exactly, or were very slow to integrate. Any others are marked as still changing if their deposit varied by over 5% plus 0.005 atoms a nm² in the last 30, unless they swing. A swing's mean can depend on the time steps. The metal and each calculated compound of the film's two elements can grow, with no barrier to nucleation or to mixing, though a bare metal atom reaches a compound only through its pure solid, and one atomic layer of the earlier film can react in each cycle, or in the whole of a reactant's run by itself. Many windows rest on that depth. Si or B that nothing takes up stays adsorbed, so its dose limits itself by assumption. Bare foreign adatoms that are under 1e-20 a site name no solid, unless the face also holds islands of them, or bare carbon chains.", "crowding": "A fragment's binding weakens as in DFT's layers of it, or of one with the same two or more atoms other than H, and steeply beyond the densest, which a small cell can make too sharp for a large ligand. Any other, and NH3, is raised by the layer's spreading pressure times its van der Waals footprint, and if it's volatile by at most its binding. Any attraction in DFT's layers is left out, unless single atoms gather into islands. A gas with a calculated vapour pressure counts as volatile above 1e-4 Pa, a sharp switch that can itself start or stop the growth. Only this cycle's own layers lend their curves, so another cycle on this face may crowd the same fragment differently. A molecule that may lie on top of the layer takes almost no room, so one that evaporates slowly can pile up past a layer. A metal complex's saddle is raised as its reactants are, and any other by the mean of its two sides. There are no hydrogen bonds between unlike species, so NH3 and H2O are hindered too much. In 5678 of our rev-vdW-DF2 calculations of a fragment or a saddle in a layer of another, made after this rule was chosen, the mean rise was 0.52 eV, and 0.80 eV by this rule, whose mean error was 0.50 eV (77% of the rises' mean size). 40% of those layers were of O, CO, Cl or F, and 75% on pure metals. A full layer can jam, since a step's products need their whole size in it, which can give a false lack of growth. Growth can be very sensitive to those sizes: making one residue 7% smaller cut one cycle's a hundredfold, and giving fragments that differ only in H their own sizes, in place of one, moved some onsets by over 200 K, in several functionals alike. The model also assumes that H crowds only H, that bare metal atoms crowd only each other, that a co-reactant's own O, N, halogen, Si, B, Al or Zn species crowd only each other (but for O beside a halide or oxide precursor), and that all the rest crowd each other. In DFT's layers those groups do crowd each other. The assumption stands in for a real layer's defects and for reactions on top of it, so the groups' amounts can add up to more than a real face holds. One further run has a single group. Where a layer was calculated in two cells, and its lone fragment binds more strongly in the wider one than in the narrower, that gain is left out, as is any smaller repulsion."}, "checks_against_measurements": ["This model missed our pass mark against published processes (70% of each outcome right, and temperatures within 50 K, better than guessing their median and 75% in order). So did an earlier version, whose cases guided its changes. It ran at its own doses, on flat faces, and is fitted to no case, but wasn't built blind to any. Growth counted, self-limited or not, at any temperature that the paper tried, unless one foreign solid stayed favoured. The figures are rev-vdW-DF2's. Its new cases are too few for a pass. Of 6 processes that grew the metal, it grew it in 3, but all of those are just old cases with one more dose. In 6 that grew an oxide or a nitride, it grew no metal, but nothing else either. For 7 precursors, its temperatures of decomposition were a mean 219 K from the published ones (42% of the absolute temperature; +162 K with its sign), or 120 K (23%; +40 K) if their carbon can become graphite, against 85 K for guessing their median. Many of the published ones are only upper bounds, and one is disputed. On the old cases, which are no test of the changes, it grew the metal in 19 of the 24 that did (RPBE in 4, and rev-vdW-DF2 in 2 if every adsorbate crowds every other), and wrongly in 3 of the 11 that didn't. It was off by 78 K (16%; +58 K) in 18 lowest reported temperatures of growth, against 47 K for guessing, and by 267 K (50%; +255 K) in 8 of decomposition, or 126 K (24%; +37 K) with graphite, against 86 K. Temperatures outside 50 to 650 °C count as those ends, and without graphite 9 of the 15 precursors didn't decompose below 650 °C. Most of the processes that grew the metal burn the ligands of Ru, Rh or Ir, and none confirms the model's growth from a chloride, or of a silicide or an aluminide.", "The model also missed our pass mark on published processes for Co, Cu, Ni, Pt, W and four nitrides, with no silicide or aluminide among them. They were listed beforehand, but the model was then changed after runs on closely related cycles, and a few weren't calculated. In rev-vdW-DF2 it grew the metal in 13 of 15 that did (7 if every adsorbate crowds every other, and 4 in RPBE), though two of those were only a Cu precursor's own decomposition. The count stayed at 13 until more of nitrogen's steps were added, which made it 14, but that came after these results had been seen, so the gain is no test. It grew the metal in just 2 of 12 more that had been set aside as poorer tests. It grew a conducting nitride in 2 of 10 that did, and only from 450 °C. Of 28 that gave an oxide, another nitride or nothing, it wrongly grew the conductor in 11 (4 with that crowding), and nothing in 14. With O₂ or O₃ as the only co-reactant, all 12 processes of Co, Cu, Ni and W really gave oxides, but it gave the metal in 7. It was off by a mean 122 K (23% of the absolute temperature; +89 K with its sign) in 11 lowest reported temperatures of growth, most of all on the nitrides, against 79 K for guessing their median. In 11 temperatures of decomposition, many only bounds and none on Cu or Ni, it was off by 264 K (51%; +264 K), or 135 K (26%; +84 K) with graphite, against 66 K. Those figures count as 650 °C the 2 that didn't grow below that, and the 7 that didn't decompose (1 with graphite).", "Against the tabulated enthalpies of 26 whole reactions of 12 precursors (halides, carbonyls and RuO₄), for each molecule of precursor, the mean absolute error was 1.57 eV (47% of the mean size) in rev-vdW-DF2, 1.59 (47%) in r²SCAN+rVV10, 1.94 (57%) in optB88-vdW and 1.76 (52%) in RPBE. Every one was too far uphill in every method, so the methods' spread doesn't show this error. VASP repeated three of them in all but RPBE, and was a further 0.05 to 0.36 eV uphill (2% to 13% of the error). In rev-vdW-DF2, 93 differences between them of over 0.3 eV (5.1 on average) were 15% off, and 95% had the right sign. So rev-vdW-DF2 missed our pass mark (0.5 eV and 15%). For 3 that burn two precursors' ligands, the mean absolute error was 5.53 eV (8.9% of the mean size) in rev-vdW-DF2, 4.46 (7.1%) in r²SCAN+rVV10, 5.67 (9.1%) in optB88-vdW and 4.88 (7.8%) in RPBE. So rev-vdW-DF2 missed our pass mark (the same).", "Against 15 barriers of small molecules on Ru, Rh, Ir and NiAl, derived from measurements (three are those of functionals that match molecular beams, one of them RPBE), the mean absolute error was 0.41 eV (46% of the mean size) in rev-vdW-DF2, 0.50 (55%) in r²SCAN+rVV10, 0.35 (39%) in optB88-vdW and 0.16 (18%) in RPBE. On average rev-vdW-DF2 put the 7 from the gas 0.56 eV (77%) too low, the 5 splittings on the surface 0.29 eV (31%) too low and the 3 recombinations 0.28 eV (22%) too high. In rev-vdW-DF2, 29 differences between them of over 0.2 eV (0.87 on average) were 58% off, and 86% had the right sign. So rev-vdW-DF2 missed our pass mark (0.2 eV and 25%, with differences under 50% off and 85% right in sign). RPBE met it. Trends between faces are barely tested. No measured case had a halogen, a precursor or a large ligand, or was on Mo or a silicide.", "Against 9 binding energies of H, O and small molecules on Ru, Rh and Ir, derived from measurements, the mean absolute error was 0.33 eV (29% of the mean size) in rev-vdW-DF2, 0.49 (43%) in r²SCAN+rVV10, 0.33 (29%) in optB88-vdW and 0.29 (25%) in RPBE. In rev-vdW-DF2, all of them were too strong. RPBE's error is mostly that of NH₃ and two alkanes, which it binds too weakly or not at all. In rev-vdW-DF2, 7 differences between them of over 0.2 eV (0.61 on average) were 25% off, and 100% had the right sign. So rev-vdW-DF2 missed our pass mark (0.2 eV and 25%, with differences under 50% off and 85% right in sign). Trends between faces are barely tested. No measured case had a halogen, a precursor or a large ligand, or was on Mo or a compound."], "this_network": {"fragments": 44, "steps": {"with a saddle": 50, "with no saddle on their lowest proposed path": 1, "with an estimated top": 3}, "layers": 11}, "how_steps_are_given": "Each functional's list is the reaction energy and the barrier (electronic, in eV), and log10 of the rate constant per second at 200, 300 and 400 °C. All are for the bare face, and count from reactants that lie apart, so crowding changes them. A rate is the constant times each reactant's coverage, and a landing's is for one site at its dose's pressure. The bonds and the prefactor are rev-vdW-DF2's, and the prefactor goes with the electronic barrier at 300 °C. The lists of fastest steps rank only scissions, chosen transfers and desorption, and not additions or most other reverse steps, which may be faster.", "cycle": {"simulation": "rev-vdW-DF2's at 450 °C", "outcome": "self-limited growth, off the film's composition, with solid SiC favoured", "its last cycle's balance for each Mo atom, to two figures, without traces but with side reactions, which an endless supply of gas can make huge": "Mo(C6H6)2(g) + 2 SiH4(g) → MoSi2(s) + 2 C6H6(g) + 0.075 C2H4(g) + 3.9 H2(g)", "route": "One closed route along that cycle's net flows, for one unit of MoSi2. Others run beside it, so its net reaction needn't be the balance. On balance this route takes up no H2.", "net": {"reaction": "Mo(C6H6)2(g) + 2 SiH4(g) → MoSi2(s) + 2 C6H6(g) + 4 H2(g)", "electronic energy, and free energy at 200, 300 and 400 °C with each gas at 1 bar, in eV": {"rev-vdW-DF2": [-3.28, -5.04, -5.38, -5.73], "r²SCAN+rVV10": [-3.3, -5.05, -5.39, -5.75], "optB88-vdW": [-2.95, -4.71, -5.05, -5.4], "RPBE": [-3.23, -4.98, -5.33, -5.68]}, "agreement": "The functionals agree on the sign at 300 °C, where they differ by up to 0.34 eV, or 6% of its mean size.", "by_other_methods": {"about": "Enthalpy at 298 K, partly from measurement. The gases and the solid's free atoms are in each method, in Gaussians, with rev-vdW-DF2's vibrations. The atoms condense by their elements' measured enthalpies of sublimation (CRC Handbook, 2000), and a compound forms from its elements in rev-vdW-DF2. It has no spin–orbit coupling, whose lowering of a heavy atom would put deposition further downhill. No rate or simulation uses it. Against the tabulated enthalpies of 12 reductions of gaseous halides and oxides by H₂, the mean absolute error was 0.46 eV (20% of the mean size) in ωB97M-V, 0.55 (23%) in ωB97M(2) and 0.35 (15%) in CCSD(T). So ωB97M-V missed our pass mark (0.5 eV and 15%). On the 26 reactions by which the slabs' methods were checked, the mean absolute error was 0.72 eV (21% of the mean size) in ωB97M-V, 0.85 (25%) in ωB97M(2) and 0.32 (9.4%) in CCSD(T). On the 3 that burn ligands, the mean absolute error was 1.68 eV (2.7% of the mean size) in ωB97M-V, 1.68 (2.7%) in ωB97M(2) and 0.32 (2.1%) in CCSD(T) (on the 1 that gave a value). No scored case had Rh or Ir.", "enthalpy_at_25_°C_eV": {"CCSD(T)": -3.64, "ωB97M-V": -3.88, "ωB97M(2)": -3.07}}}, "doses": [{"dose": "Mo(C6H6)2", "sum": "Mo(C6H6)2(g) → Mo(cyclo[CCHCHCHCHCH])* + cyclo[CCCHCHCHCH]* + 3/2 H2(g)", "steps": [{"step": "Mo(C6H6)2(g) → Mo(C6H6)2*", "rev-vdW-DF2": [-1.07, 0.0, 3.7, 3.7, 3.6], "r²SCAN+rVV10": [-1.21, 0.0, 3.7, 3.7, 3.6], "optB88-vdW": [-1.2, 0.0, 3.7, 3.7, 3.6], "RPBE": [-0.16, 0.0, 1.2, 1.1, 1.2]}, {"step": "Mo(C6H6)2* → Mo(cyclo[CCHCHCHCHCH])(C6H6)* + H*", "rev-vdW-DF2": [-1.98, 0.72, 6.5, 7.6, 8.3], "r²SCAN+rVV10": [-2.07, 0.8, 5.7, 6.8, 7.7], "optB88-vdW": [-1.93, 0.85, 5.1, 6.4, 7.3], "RPBE": [-1.09, 1.42, -0.9, 1.4, 3.1], "bonds_at_the_saddle": "C–H 1.62 Å", "log10_prefactor": 13.9}, {"step": "Mo(cyclo[CCHCHCHCHCH])(C6H6)* → Mo(C6H6)* + cyclo[CCHCHCHCHCH]*", "rev-vdW-DF2": [-0.61, 0.69, 5.5, 6.7, 7.6], "r²SCAN+rVV10": [-0.64, 0.78, 4.6, 6.0, 7.0], "optB88-vdW": [-0.58, 0.74, 4.9, 6.3, 7.2], "RPBE": [-0.71, 0.98, 2.4, 4.2, 5.4], "bonds_at_the_saddle": "Mo–C 2.70 Å", "log10_prefactor": 12.8}, {"step": "Mo(C6H6)* → Mo(cyclo[CCHCHCHCHCH])* + H*", "rev-vdW-DF2": [0.69, 1.62, -3.3, -0.5, 1.4], "r²SCAN+rVV10": [0.72, 1.72, -4.4, -1.4, 0.6], "optB88-vdW": [0.75, 1.73, -4.5, -1.5, 0.5], "RPBE": [0.97, 1.81, -5.3, -2.2, -0.1], "bonds_at_the_saddle": "C–H 1.54 Å", "log10_prefactor": 13.7}, {"step": "cyclo[CCHCHCHCHCH]* → cyclo[CCCHCHCHCH]* + H*", "rev-vdW-DF2": [-0.53, 0.77, 5.6, 6.8, 7.7], "r²SCAN+rVV10": [-0.67, 0.8, 5.3, 6.6, 7.5], "optB88-vdW": [-0.5, 0.88, 4.5, 5.9, 6.9], "RPBE": [-0.46, 1.06, 2.6, 4.3, 5.5], "bonds_at_the_saddle": "C–H 1.56 Å", "log10_prefactor": 13.6}, {"step": "2 H* → H2*", "times": "3/2", "note": "Its top is the highest of several saddles.", "rev-vdW-DF2": [1.01, 1.18, 2.1, 4.3, 6.0], "r²SCAN+rVV10": [1.17, 1.29, 0.9, 3.4, 5.2], "optB88-vdW": [0.96, 1.14, 2.5, 4.7, 6.3], "RPBE": [0.86, 1.11, 2.8, 5.0, 6.5], "bonds_at_the_saddle": "H–H 0.76 Å", "log10_prefactor": 14.8}, {"step": "H2* → H2(g)", "times": "3/2", "rev-vdW-DF2": [0.06, 0.06, 11.4, 11.4, 11.3], "r²SCAN+rVV10": [0.05, 0.05, 11.5, 11.4, 11.4], "optB88-vdW": [0.07, 0.07, 11.3, 11.2, 11.2], "RPBE": [-0.01, 0.0, 12.2, 12.0, 11.8], "log10_prefactor": 11.9}]}, {"dose": "SiH4", "sum": "Mo(cyclo[CCHCHCHCHCH])* + 2 SiH4(g) → MoSi2(s) + cyclo[CCCHCHCHCH]* + 9/2 H2(g)", "steps": [{"step": "Mo(cyclo[CCHCHCHCHCH])* → Mo* + cyclo[CCHCHCHCHCH]*", "note": "Its top is the highest of several saddles.", "rev-vdW-DF2": [1.47, 2.29, -10.8, -6.5, -3.4], "r²SCAN+rVV10": [1.55, 2.52, -13.2, -8.5, -5.2], "optB88-vdW": [1.28, 2.06, -8.3, -4.4, -1.7], "RPBE": [1.08, 2.11, -8.8, -4.8, -2.1], "bonds_at_the_saddle": "Mo–C 3.48 Å", "log10_prefactor": 13.7}, {"step": "cyclo[CCHCHCHCHCH]* → cyclo[CCCHCHCHCH]* + H*", "values": "as above"}, {"step": "SiH4(g) → SiH4*", "times": "2", "rev-vdW-DF2": [-1.12, 0.0, 5.2, 5.1, 5.1], "r²SCAN+rVV10": [-1.26, 0.0, 5.2, 5.1, 5.1], "optB88-vdW": [-1.0, 0.0, 5.2, 5.1, 5.1], "RPBE": [-0.52, 0.0, 5.2, 5.1, 5.1]}, {"step": "SiH4* → SiH3* + H*, with no saddle by assumption", "times": "2", "note": "Many starts of SiH4* fell apart as they relaxed on the learned potential PET-MAD, so the simulation lets it split and rejoin with no saddle, beside any path that has one. DFT didn't test that.", "reaction_energy_eV": {"rev-vdW-DF2": -0.72, "r²SCAN+rVV10": -0.73, "optB88-vdW": -0.76, "RPBE": -0.71}}, {"step": "SiH3* → SiH2* + H*", "times": "2", "rev-vdW-DF2": [0.0, 0.61, 6.9, 7.9, 8.7], "r²SCAN+rVV10": [0.0, 0.59, 7.1, 8.1, 8.8], "optB88-vdW": [0.0, 0.64, 6.5, 7.6, 8.4], "RPBE": [0.01, 0.56, 7.4, 8.3, 9.0], "bonds_at_the_saddle": "Si–H 1.83 Å", "log10_prefactor": 13.3}, {"step": "SiH2* → SiH* + H*", "times": "2", "rev-vdW-DF2": [-0.3, 0.32, 9.5, 10.0, 10.4], "r²SCAN+rVV10": [-0.38, 0.19, 10.9, 11.2, 11.4], "optB88-vdW": [-0.24, 0.39, 8.8, 9.4, 9.9], "RPBE": [-0.25, 0.24, 10.3, 10.7, 10.9], "bonds_at_the_saddle": "Si–H 1.88 Å", "log10_prefactor": 12.8}, {"step": "SiH* → Si* + H*", "times": "2", "rev-vdW-DF2": [0.0, 0.35, 9.8, 10.4, 10.8], "r²SCAN+rVV10": [0.0, 0.4, 9.2, 9.9, 10.4], "optB88-vdW": [0.08, 0.36, 9.7, 10.3, 10.7], "RPBE": [-0.04, 0.26, 10.7, 11.2, 11.5], "bonds_at_the_saddle": "Si–H 2.01 Å", "log10_prefactor": 13.5}, {"step": "2 H* → H2*", "times": "9/2", "values": "as above"}, {"step": "H2* → H2(g)", "times": "9/2", "values": "as above"}, {"step": "Mo* → Mo(s)", "reaction_energy_eV": {"rev-vdW-DF2": -1.62, "r²SCAN+rVV10": -1.6, "optB88-vdW": -1.6, "RPBE": -1.41}}, {"step": "1/2 Mo(s) + Si* → 1/2 MoSi2(s)", "times": "2", "reaction_energy_eV": {"rev-vdW-DF2": -0.9, "r²SCAN+rVV10": -0.98, "optB88-vdW": -0.83, "RPBE": -0.88}}]}, {"dose": "H2", "sum": "2 cyclo[CCCHCHCHCH]* + 2 H2(g) → 2 C6H6(g)", "steps": [{"step": "H2(g) → H2*", "times": "2", "rev-vdW-DF2": [-0.06, 0.0, 5.8, 5.7, 5.7], "r²SCAN+rVV10": [-0.05, 0.0, 5.8, 5.7, 5.7], "optB88-vdW": [-0.07, 0.0, 5.8, 5.7, 5.7], "RPBE": [0.01, 0.01, 5.8, 5.7, 5.7]}, {"step": "H2* → 2 H*", "times": "2", "note": "Its top is the highest of several saddles.", "rev-vdW-DF2": [-1.01, 0.17, 9.3, 9.6, 9.8], "r²SCAN+rVV10": [-1.17, 0.12, 9.8, 10.1, 10.2], "optB88-vdW": [-0.96, 0.18, 9.2, 9.5, 9.8], "RPBE": [-0.86, 0.25, 8.5, 8.9, 9.2], "bonds_at_the_saddle": "H–H 0.76 Å", "log10_prefactor": 11.1}, {"step": "cyclo[CCCHCHCHCH]* + H* → cyclo[CCHCHCHCHCH]*", "times": "2", "rev-vdW-DF2": [0.53, 1.3, -0.6, 1.8, 3.5], "r²SCAN+rVV10": [0.67, 1.48, -2.4, 0.3, 2.2], "optB88-vdW": [0.5, 1.38, -1.3, 1.2, 3.0], "RPBE": [0.46, 1.52, -2.9, -0.1, 1.9], "bonds_at_the_saddle": "C–H 1.56 Å", "log10_prefactor": 13.3}, {"step": "cyclo[CCHCHCHCHCH]* + H* → C6H6*", "times": "2", "rev-vdW-DF2": [0.29, 0.98, 2.6, 4.4, 5.7], "r²SCAN+rVV10": [0.28, 1.05, 1.9, 3.8, 5.1], "optB88-vdW": [0.43, 1.05, 1.9, 3.8, 5.1], "RPBE": [0.61, 1.09, 1.5, 3.4, 4.9], "bonds_at_the_saddle": "C–H 1.64 Å", "log10_prefactor": 13.0}, {"step": "C6H6* → C6H6(g)", "times": "2", "rev-vdW-DF2": [0.53, 0.53, 11.9, 12.8, 13.1], "r²SCAN+rVV10": [0.62, 0.62, 10.9, 12.0, 12.8], "optB88-vdW": [0.42, 0.42, 13.0, 13.1, 13.1], "RPBE": [-0.87, 0.0, 13.0, 13.1, 13.1], "log10_prefactor": 17.5}]}]}, "competing_reactions": {"fastest_steps_of_each_reactant_and_ligand": {"Mo(C6H6)2*": [{"step": "Mo(C6H6)2* → Mo(C6H6)2(g)", "rev-vdW-DF2": [1.07, 1.07, 5.8, 7.6, 8.8], "r²SCAN+rVV10": [1.21, 1.21, 4.3, 6.3, 7.7], "optB88-vdW": [1.2, 1.2, 4.4, 6.4, 7.8], "RPBE": [0.16, 0.16, 13.0, 13.1, 13.1], "log10_prefactor": 17.0}, {"step": "Mo(C6H6)2* → Mo(cyclo[CCHCHCHCHCH])(C6H6)* + H*", "values": "as above"}, {"step": "Mo(C6H6)2* → Mo(C6H6)* + C6H6*", "note": "Its top isn't a converged saddle, but is held where a learned potential's was.", "rev-vdW-DF2": [-2.3, -9.4, -5.4, -2.6], "r²SCAN+rVV10": [-2.44, 2.39, -10.9, -6.6, -3.6], "optB88-vdW": [-2.07, 2.28, -9.7, -5.6, -2.8], "RPBE": [-1.19, 2.82, -15.5, -10.4, -6.9], "log10_prefactor": 14.4}], "SiH4*": [{"step": "SiH4* → SiH3* + H*, with no saddle by assumption", "values": "as above"}, {"step": "SiH4* → SiH3* + H*", "note": "Its top isn't a converged saddle, but is held where a learned potential's was.", "rev-vdW-DF2": [-0.72, 0.2, 10.9, 11.3, 11.6], "r²SCAN+rVV10": [-0.73, 0.23, 10.6, 11.1, 11.4], "optB88-vdW": [-0.76, 0.16, 11.4, 11.7, 11.9], "RPBE": [-0.71, 0.22, 10.7, 11.1, 11.4], "log10_prefactor": 13.1}, {"step": "SiH4* → SiH4(g)", "rev-vdW-DF2": [1.12, 1.12, 4.3, 6.3, 7.6], "r²SCAN+rVV10": [1.26, 1.26, 2.8, 5.1, 6.6], "optB88-vdW": [1.0, 1.0, 5.6, 7.3, 8.5], "RPBE": [0.52, 0.52, 10.7, 11.6, 12.2], "log10_prefactor": 16.1}], "H2*": [{"step": "H2* → H2(g)", "values": "as above"}, {"step": "H2* → 2 H*", "values": "as above"}], "C6H6*": [{"step": "C6H6* → C6H6(g)", "values": "as above"}, {"step": "C6H6* → cyclo[CCHCHCHCHCH]* + H*", "rev-vdW-DF2": [-0.29, 0.69, 7.8, 9.0, 9.8], "r²SCAN+rVV10": [-0.28, 0.77, 6.9, 8.2, 9.2], "optB88-vdW": [-0.43, 0.61, 8.6, 9.6, 10.4], "RPBE": [-0.61, 0.48, 10.0, 10.8, 11.4], "bonds_at_the_saddle": "C–H 1.64 Å", "log10_prefactor": 15.0}]}, "the_precursor_alone": {"about": "One dose and purge of the precursor on the clean face at 400 °C, in rev-vdW-DF2's simulation.", "gases_given_off_less_taken_up_per_nm2": {"H2(g)": 2.1, "Mo(C6H6)2(g)": -1.7}, "left_on_each_nm2": {"cyclo[CCCHCHCHCH]*": 1.7, "Mo(C6H6)*": 0.89, "Mo(cyclo[CCHCHCHCHCH])*": 0.82}, "one_of_its_routes": "Mo(C6H6)2(g) → Mo(C6H6)* + cyclo[CCCHCHCHCH]* + H2(g)", "steps": [{"step": "Mo(C6H6)2(g) → Mo(C6H6)2*", "values": "as above"}, {"step": "Mo(C6H6)2* → Mo(cyclo[CCHCHCHCHCH])(C6H6)* + H*", "values": "as above"}, {"step": "Mo(cyclo[CCHCHCHCHCH])(C6H6)* → Mo(C6H6)* + cyclo[CCHCHCHCHCH]*", "values": "as above"}, {"step": "cyclo[CCHCHCHCHCH]* → cyclo[CCCHCHCHCH]* + H*", "values": "as above"}, {"step": "2 H* → H2*", "values": "as above"}, {"step": "H2* → H2(g)", "values": "as above"}]}, "by_thermodynamics": {"about": "Each reactant's most favourable overall reaction by itself or with the film, whatever its rate, among the calculated solids and this network's gases, by rev-vdW-DF2's free energy at 300 °C.", "Mo(C6H6)2": {"reaction": "22/7 Mo5Si3(s) + Mo(C6H6)2(g) → 33/7 MoSi2(s) + 12 MoC(s) + 6 H2(g)", "electronic energy, and free energy at 200, 300 and 400 °C with each gas at 1 bar, in eV": {"rev-vdW-DF2": [-4.18, -7.85, -8.28, -8.75], "r²SCAN+rVV10": [-3.21, -6.88, -7.31, -7.78], "optB88-vdW": [-3.65, -7.32, -7.76, -8.23], "RPBE": [0.17, -3.5, -3.94, -4.4]}, "agreement": "The functionals agree on the sign at 300 °C, where they differ by up to 4.34 eV, or 64% of its mean size."}, "SiH4": {"reaction": "1/7 Mo5Si3(s) + SiH4(g) → 5/7 MoSi2(s) + 2 H2(g)", "electronic energy, and free energy at 200, 300 and 400 °C with each gas at 1 bar, in eV": {"rev-vdW-DF2": [-0.77, -1.26, -1.35, -1.44], "r²SCAN+rVV10": [-0.77, -1.25, -1.34, -1.44], "optB88-vdW": [-0.55, -1.04, -1.13, -1.22], "RPBE": [-0.56, -1.04, -1.13, -1.23]}, "agreement": "The functionals agree on the sign at 300 °C, where they differ by up to 0.22 eV, or 18% of its mean size."}, "H2": "none"}, "decomposition_in_the_gas": {"method": "Single points in Gaussian bases in our DFT code, on PBE0-D3(BJ) structures, for the single steps that a search with the learned potential OrbMol-v2 found likeliest. Saddles have transition-state theory's rates, and bonds that break without one a ceiling, from rejoining at every collision. The rates are for 10 Pa of the vapour in 100 Pa of N2, and are forward ones alone, so less is lost where the products rejoin. Surfaces, chains and routes of several steps aren't counted, and can be far faster. Against 5 measured rates of silanes' and aluminium alkyls' eliminations at high pressure, the rates were off by a mean factor of 18.1 in ωB97M-V, 19.8 in PBE0-D3(BJ) and 86.0 in r²SCAN-D4. As free-energy barriers, in ωB97M-V, 8 differences between them of over 0.2 eV (0.68 on average) were 29% off, and 100% had the right sign. So ωB97M-V missed our pass mark (tenfold, with differences under 50% off and 85% right in sign). No transition metal's rate was checked, nor the slowing at low pressure. These rates aren't in the simulation.", "Mo(C6H6)2": {"fastest_at_400_°C": "Mo(C6H6)2 → Mo(C6H6) + C6H6", "doubts": ["Some of these results are doubtful; see the notes after them."], "log10 of a ceiling on the calculated channels' forward rate per second at 200, 300 and 400 °C": {"ωB97M-V": [-17.1, -10.8, -6.5], "PBE0-D3(BJ)": [-18.5, -12.0, -7.5], "r²SCAN-D4": [-19.0, -12.4, -7.8], "ωB97M(2)": [-22.4, -15.2, -10.2], "CCSD(T)": [-21.3, -14.3, -9.4]}, "notes_on_the_results": {"doubts": ["ωB97M-V's energy of Mo(C6H6)2 → Mo(C6H6) + C6H6 is 38 kJ/mol below CCSD(T)'s 370 (both electronic), so the main value is unsure."]}}, "SiH4": {"fastest_at_400_°C": "SiH4 → SiH2 + H2", "doubts": ["This molecule is one of the check's. At 837 °C and high pressure, ωB97M-V's rate for single molecules is 7.4 times too slow."], "log10 of the calculated channels' forward rate per second at 200, 300 and 400 °C": {"ωB97M-V": [-13.9, -9.4, -6.3], "PBE0-D3(BJ)": [-14.8, -10.2, -6.9], "r²SCAN-D4": [-15.2, -10.5, -7.2], "ωB97M(2)": [-14.9, -10.2, -7.0], "CCSD(T)": [-14.4, -9.8, -6.7]}}, "H2": {"fastest_at_400_°C": "H2 → 2 H", "log10 of a ceiling on the calculated channels' forward rate per second at 200, 300 and 400 °C": {"ωB97M-V": [-39.8, -31.6, -25.8], "PBE0-D3(BJ)": [-38.0, -30.1, -24.5], "r²SCAN-D4": [-39.4, -31.3, -25.6], "ωB97M(2)": [-39.8, -31.6, -25.8], "CCSD(T)": [-40.2, -31.9, -26.1]}}}}, "simulated_growth": {"about": "Simulated every 25 °C. Growth is the metal's atoms a nm² in the last cycle, and counts from 0.15. It's unlimited, as in chemical vapour deposition, if it's over 30 or if a dose of the precursor by itself still deposits over a quarter as much after 200 to 1,900 s of it, on the shared steps, which lack any traps or routes that this cycle's add. That deposit may then still be changing, by tenfold or more. What one reactant deposits otherwise is named at about that share, and etching is a net loss of the metal. Such rates assume an endless supply of gas. Self-limited growth needn't be saturated, since the cycle may clear the residues that stop a reactant by itself. A window is where growth is self-limited, the metal's share of the deposit is within 9 at.% of the film's, the precursor doesn't go on depositing with its residues, and no foreign solid is named. One is named only if it's favoured at the end of every dose (in unlimited growth, of the precursor's), among the elements and the incomplete set of compounds, nearly all binary, that were calculated. The face also has to hold over one atom a nm² of each of its foreign elements, even if only in whole ligands, so a solid may be favoured within a window too. Of several, the one that gains most for each of its atoms is named, though another may be more stable. All four functionals put every checked deposition from a halide, a carbonyl or RuO4 too far uphill, by about half of its enthalpy's mean size, so a lack of growth, or etching, may be false even where they agree.", "doubt": "The precursor's carbon has no sink in the model's main runs, so any that stays shuts the face, and limits the growth by assumption. A lack of deposition by the precursor alone, or a window's upper end, is therefore no sign that it's stable. In the other limit, if its carbon can also become graphite with no barrier, which may be too easy, the precursor alone first goes on depositing at 500 °C in rev-vdW-DF2. Only bare C atoms and chains become graphite, so any other fragments can jam the face, and delay that by over 100 K. ", "rev-vdW-DF2": {"outcomes": {"50 to 125 °C": "no growth of Mo5Si3", "150 to 275 °C": "no growth of Mo5Si3, with solid SiC favoured", "300 to 350 °C": "no growth of Mo5Si3", "375 to 425 °C": "no growth of Mo5Si3, with solid SiC favoured", "450 to 500 °C": "self-limited growth, off the film's composition, with solid SiC favoured", "525 to 650 °C": "self-limited growth, off the film's composition"}, "°C": [100, 150, 200, 250, 300, 350, 400], "Mo in a cycle": [0, 0, 0, 0, 0, 0, 0.015], "Si in a cycle": [0, 0, 0, 0, 0, 0, 0.03], "Mo from the precursor alone, with no sink for its carbon": [0, 0, 0, 0, 0, 0, 0], "Mo from the precursor alone, if its residues can form solids, and its carbon graphite, with no barrier": [0, 0, 0, 0, 0, 0, 0], "C left in broken ligands by its first dose": [10, 10, 10, 10, 11, 12, 15], "at_400_°C_where_the_cycles_give_no_growth": {"left_on_each_nm2": {"Si*": 18, "Mo(C6H6)*": 1.9, "Mo(cyclo[CCHCHCHCHCH])*": 0.97}, "most_limiting_step": "Mo(cyclo[CCHCHCHCHCH])* → Mo* + cyclo[CCHCHCHCHCH]*, in the dose and purge of SiH4. Its barrier on the bare face is 2.29 eV. Made ten times faster both ways, it raises the growth a few cycles later from 0.015 to 0.097, the most of 18 tried that pile up no residue. Over the last 20 of 200 more cycles the mean growth is 0.097 with that haste, and 0.015 without. It makes a bare adatom, which real growth may not need."}}, "r²SCAN+rVV10": {"outcomes": {"50 to 175 °C": "no growth of Mo5Si3", "200 to 325 °C": "no growth of Mo5Si3, with solid SiC favoured", "350 to 375 °C": "no growth of Mo5Si3", "400 to 475 °C": "no growth of Mo5Si3, with solid SiC favoured", "500 to 575 °C": "self-limited growth, off the film's composition, with solid SiC favoured", "600 to 650 °C": "self-limited growth, off the film's composition"}, "°C": [100, 150, 200, 250, 300, 350, 400], "Mo in a cycle": [0, 0, 0, 0, 0, 0, 0], "Si in a cycle": [0, 0, 0, 0, 0, 0, 0], "Mo from the precursor alone, with no sink for its carbon": [0, 0, 0, 0, 0, 0, 0], "Mo from the precursor alone, if its residues can form solids, and its carbon graphite, with no barrier": [0, 0, 0, 0, 0, 0, 0], "C left in broken ligands by its first dose": [10, 10, 10, 10, 10, 11, 13], "at_400_°C_where_the_cycles_give_no_growth": {"left_on_each_nm2": {"Si*": 18, "Mo(C6H6)*": 2.2, "Mo(cyclo[CCHCHCHCHCH])*": 0.68}, "most_limiting_step": "Mo(C6H6)* → Mo* + C6H6*, in the dose and purge of H2. Its barrier on the bare face is 2.65 eV. Made ten times faster both ways, it raises the growth a few cycles later from 0.0007 to 0.006, the most of 14 tried that pile up no residue. Over the last 20 of 200 more cycles the mean growth is 0.006 with that haste, and 0.0007 without. It makes a bare adatom, which real growth may not need."}}, "optB88-vdW": {"outcomes": {"50 to 125 °C": "no growth of Mo5Si3", "150 to 375 °C": "no growth of Mo5Si3, with solid SiC favoured", "400 to 450 °C": "self-limited growth, off the film's composition, with solid SiC favoured", "475 to 650 °C": "self-limited growth, off the film's composition"}, "°C": [100, 150, 200, 250, 300, 350, 400], "Mo in a cycle": [0, 0, 0, 0, 0, 0.0099, 0.24], "Si in a cycle": [0, 0, 0, 0, 0, 0.02, 0.48], "Mo from the precursor alone, with no sink for its carbon": [0, 0, 0, 0, 0, 0, 0.027], "Mo from the precursor alone, if its residues can form solids, and its carbon graphite, with no barrier": [0, 0, 0, 0, 0, 0, 0.027], "C left in broken ligands by its first dose": [10, 10, 10, 10, 11, 12, 13], "at_375_°C_where_the_cycles_give_no_growth": {"left_on_each_nm2": {"Si*": 18, "Mo(C6H6)*": 2.4, "Mo(cyclo[CCHCHCHCHCH])*": 0.36, "cyclo[CCCHCHCHCH]*": 0.089}, "most_limiting_step": "Mo(cyclo[CCHCHCHCHCH])* → Mo* + cyclo[CCHCHCHCHCH]*, in the dose and purge of SiH4. Its barrier on the bare face is 2.06 eV. Made ten times faster both ways, it raises the growth a few cycles later from 0.052 to 0.28, the most of 13 tried that pile up no residue. Over the last 20 of 200 more cycles the mean growth is 0.28 with that haste, and 0.052 without. It makes a bare adatom, which real growth may not need."}}, "RPBE": {"outcomes": {"50 to 650 °C": "no growth of Mo5Si3"}, "°C": [100, 150, 200, 250, 300, 350, 400], "Mo in a cycle": [0, 0, 0, 0, 0, 0, 0], "Si in a cycle": [0, 0, 0, 0, 0, 0, 0], "Mo from the precursor alone, with no sink for its carbon": [0, 0, 0, 0, 0, 0, 0], "Mo from the precursor alone, if its residues can form solids, and its carbon graphite, with no barrier": [0, 0, 0, 0, 0, 0, 0], "C left in broken ligands by its first dose": [0, 0, 0, 0, 0, 0, 0], "at_400_°C_where_the_cycles_give_no_growth": {"left_on_each_nm2": {"Si*": 18}, "most_limiting_step": "Mo(C6H6)2* → Mo(cyclo[CCHCHCHCHCH])(C6H6)* + H*, in the dose and purge of Mo(C6H6)2. Its barrier on the bare face is 1.42 eV. Made ten times faster both ways, it raises the growth a few cycles later from 4e-08 to 1.4e-07, the most of 16 tried that pile up no residue. Over the last 20 of 200 more cycles the mean growth is 3.9e-07 with that haste, and 4e-08 without."}}, "rev-vdW-DF2, if every adsorbate crowds every other": {"50 to 150 °C": "no growth of Mo5Si3", "175 to 500 °C": "no growth of Mo5Si3, with solid SiC favoured", "525 to 575 °C": "no growth of Mo5Si3", "600 to 650 °C": "self-limited growth, off the film's composition"}}, "one_simulated_cycle": {"about": "Cycle 15 of rev-vdW-DF2's simulation at 450 °C, on each nm². Only the largest amounts are given.", "doses": [{"dose": "Mo(C6H6)2", "gases_given_off_less_taken_up": {"H2(g)": 0.51, "Mo(C6H6)2(g)": -0.29, "C6H6(g)": 0.007}, "left_after_its_purge": {"Si*": 18, "Mo(cyclo[CCHCHCHCHCH])*": 1.9, "Mo(C6H6)*": 0.75, "cyclo[CCCHCHCHCH]*": 0.39}, "change_in_solids": {"MoSi2(s)": 0.074}}, {"dose": "SiH4", "gases_given_off_less_taken_up": {"H2(g)": 1.2, "SiH4(g)": -0.58, "C6H6(g)": 0.015}, "left_after_its_purge": {"Si*": 18, "Mo(cyclo[CCHCHCHCHCH])*": 1.8, "Mo(C6H6)*": 0.72, "cyclo[CCCHCHCHCH]*": 0.52}, "change_in_solids": {"MoSi2(s)": 0.15}}, {"dose": "H2", "gases_given_off_less_taken_up": {"H2(g)": -0.63, "C6H6(g)": 0.54, "C2H4(g)": 0.022, "SiH4(g)": 0.011}, "left_after_its_purge": {"Si*": 18, "Mo(cyclo[CCHCHCHCHCH])*": 1.6, "Mo(C6H6)*": 0.84}, "change_in_solids": {"MoSi2(s)": 0.067}}]}, "simulated_window_up_to_400_°C": {"rev-vdW-DF2": "none", "r²SCAN+rVV10": "none", "optB88-vdW": "none", "RPBE": "none", "agreement": "No functional has one.", "rev-vdW-DF2, if every adsorbate crowds every other": "none", "self-limited growth, without the window's other conditions": {"rev-vdW-DF2": "none", "r²SCAN+rVV10": "none", "optB88-vdW": "400 °C", "RPBE": "none"}}}